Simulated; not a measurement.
{"formula": "Tl2TaBr4Cl2", "space_group": "C2/m", "property": "effective masses", "method": {"name": "r²SCAN+rVV10 without spin–orbit coupling or phonons, as the bare bands' conductivity masses, averaged over each edge's carriers at 300 K", "program": "The DFT code and BoltzTraP2 26.3.1"}, "notes": ["A carrier's mass is the harmonic mean over directions.", "The distance to the next band is the least at one k-point, among the states within 0.1 eV of the edge.", "The masses are averaged over magnetic domains.", "Spin–orbit coupling on its heavy atoms can change the masses markedly.", "The moments are held in their order, which a real crystal may have lost at 300 K. Another order, even of nearly the same energy, can halve or double a heavy mass.", "The remaining notes are on the crystal's structure and ground state.", "Without a U, the gap in r²SCAN+rVV10 of a compound with moments on an open d shell can be several times too narrow.", "The magnetic orders were compared without spin–orbit coupling, which is strong on Ta, and can change which is lowest.", "r²SCAN+rVV10 can choose the wrong magnetic order, or give one to a crystal that really has none."], "caution": "Some of these results are doubtful; see the notes after them.", "values": {"electron_mass_mₑ": 5.0, "electron_masses_by_direction_mₑ": {"along [10−1]": 3.1, "at 25° from the normal to the ab plane": 6.1, "along b": 8.6}, "electron_density_of_states_mass_mₑ": 5.4, "effective_density_of_conduction_states_at_300_K_per_cm3": 3.1e+20, "distance_to_the_next_conduction_band_of_its_spin_eV": 0.04, "hole_mass_mₑ": 4.0, "hole_masses_by_direction_mₑ": {"along a": 2.4, "along b": 3.6, "normal to the ab plane": 16}, "hole_density_of_states_mass_mₑ": 5.6, "effective_density_of_valence_states_at_300_K_per_cm3": 3.3e+20, "distance_to_the_next_valence_band_of_its_spin_eV": 2.17}, "structure": {"cell": {"a": 11.812, "b": 7.422, "c": 5.995, "beta": 94.76}, "sites": [["Tl", "4i", 0.3494, 0, 0.7439], ["Ta", "2a", 0, 0, 0], ["Br", "8j", 0.1061, 0.2508, 0.7981], ["Cl", "4i", 0.1445, 0, 0.2918]], "relaxed_in": "r²SCAN+rVV10", "starting_structure": "a calculated one from the Alexandria database"}, "ground_state": {"method": "r²SCAN+rVV10", "program": "dft", "energy_above_hull_meV_per_atom": 19, "magnetic_order": "antiferromagnetic"}, "notes_on_the_results": {"notes": ["The gap of these bands, 0.61 eV, is well under HSE06's, 1.47, so their edges may be other states than the real ones, or have other shapes.", "The magnetic cell is twice as large as the crystal's primitive cell. That folds the bands, so the next band can be the same one, brought from another wavevector.", "The remaining notes are on the crystal's structure and ground state.", "The crystal's strongest bonds, judged by their lengths, formed layers before its relaxation, and now form a three-dimensional network."], "on_the_method": {"known_error": "We have no test on magnets or on bands as narrow as its electrons' and holes', whose masses depend strongly on the functional, and whose real carriers often hop as small polarons."}}, "run_times": {"this_property": ["r²SCAN+rVV10 single point with band energies, 6 runs (18 atoms, 120 k-points, spin-polarised): from 21 s (bands at 1 k-point) to 2.7 min (bands at 320 k-points) on 16 vCPUs, summing to 7.5 min.", "BoltzTraP2, band interpolation and Boltzmann transport (18 atoms, 8 bands, 441 irreducible k-points): 5 s on 4 vCPUs (Intel Xeon).", "Together these used 2.0 vCPU-hours."]}}